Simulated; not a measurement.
{"formula": "Ti4C3O", "space_group": "R-3m", "property": "surface energy and work function", "of": {"face": "(0 1 -1 2)", "termination": "half a plane of Ti, with half a plane of C at 0.68 Å, half a plane of Ti at 1.32 Å and CO at 1.98 Å beneath it as cut"}, "method": {"name": "r²SCAN on a slab", "program": "dft", "known_error": "In our r²SCAN tests, work functions were 0.2 eV too low on average and up to 0.7 (37 faces of 16 crystals), and five elements' mean surface energies within 21% of measurement; compounds' are untested."}, "notes": ["The surface stress is rough: in our test on one face of a metal, it went from 0.8 to 1.9 N/m with the mesh and the thickness.", "The cut isn't flat, but goes round some atoms.", "The cut breaks 19.4 Ti–C (2.06 to 2.22 Å) and 12.9 Ti–O (2.25 Å) bonds per nm², for the two new faces together.", "The slab is bare and stoichiometric. A learned potential (PET-OMat) chose its cut and starting positions, from which r²SCAN relaxed it. A reconstruction may have been missed, and no other thickness was tried."], "caution": "The crystal's structure or ground state is in some doubt; see the notes after the results.", "values": {"surface_energy_J_per_m2": 2.39, "work_function_eV": 3.58, "tensile_surface_stress_averaged_over_directions_N_per_m": 0.2, "outer_atoms_move_out_from_slab_middle_A": {"Ti": -0.45}}, "structure": {"cell": {"a": 3.063, "c": 29.871}, "sites": [["Ti", "6c", 0, 0, 0.1204], ["Ti", "6c", 0, 0, 0.3734], ["C", "3a", 0, 0, 0], ["C", "6c", 0, 0, 0.2485], ["O", "3b", 0, 0, 0.5]], "relaxed_in": "r²SCAN", "starting_structure": "a calculated one, made by putting other elements into a structure from the Materials Project or the Crystallography Open Database and relaxing it with the learned potential PET-OMat", "slab": {"atoms": 32, "thickness_A": 10.4, "surface_cell": {"a": 3.06, "b": 10.11, "gamma": 90.0}}}, "ground_state": {"method": "r²SCAN", "program": "dft", "energy_above_hull_meV_per_atom": 31, "magnetic_order": "none"}, "notes_on_the_results": {"notes": ["The remaining notes are on the crystal's structure and ground state.", "Another structure of this formula, one from Alexandria in space group Cmmm, lies 25 meV per atom below the crystal."]}, "run_times": {"this_property": ["The learned potential PET-OMat, first guess at the structure, which DFT may not use (8 atoms): 11 s on 4 vCPUs (Intel Xeon).", "The learned potential PET-OMat, screening and relaxations of candidate slabs, 3 runs (at most 112 atoms): from 26 s (1 face) to 2.4 min (13 faces) on 16 vCPUs (AMD EPYC), summing to 3.8 min.", "r²SCAN relaxation in a fixed cell, 3 runs (cell with vacuum): from 27 s (40 atoms, 36 k-points, 6 steps) to 48 s (32 atoms, 48 k-points, 6 steps) on 16 vCPUs (AMD EPYC), summing to 1.8 min.", "r²SCAN single point, 6 runs: from 23 s (8 atoms, 2,700 k-points) to 52 s (16 atoms, 1,386 k-points) on 16 vCPUs (AMD EPYC), summing to 3.8 min.", "Together these used 2.5 vCPU-hours.", "These runs were for 3 cuts of its faces together."]}}